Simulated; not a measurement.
{"formula": "CaCu2GaAl", "space_group": "P4/nmm", "property": "Bader charges", "method": {"name": "r²SCAN, with Bader's analysis of the density", "program": "our DFT code", "known_error": "In our tests on over 100 crystals, our DFT code's and VASP's mean charges of an element differed by 0.01 e in the median, and by about 0.3 e at most, in perchlorates, where our DFT code's match a calculation with all the electrons."}, "notes": ["Sites are numbered by element in the order of the structure's list, and are given only where an element's atoms differ by 0.05 e or more.", "A Bader charge is not an oxidation state: in a salt it's usually smaller, and in an alloy it also counts how the atoms share the space.", "Our own script averages the atoms' charges, and gives any maximum of the density on a bond between two like atoms of a non-metal or metalloid to those atoms.", "Electrons between the atoms, as in an electride, count as an atom's unless the density has a maximum there."], "structure": {"origin_choice": 2, "cell": {"a": 4.187, "c": 10.078}, "sites": [["Ca", "2c", 0.25, 0.25, 0.2518], ["Cu", "2a", 0.75, 0.25, 0], ["Cu", "2c", 0.25, 0.25, 0.6333], ["Ga", "2b", 0.75, 0.25, 0.5], ["Al", "2c", 0.25, 0.25, 0.8771]], "relaxed_in": "r²SCAN", "starting_structure": "a calculated one from the Open Quantum Materials Database"}, "values": {"mean_charges_e": {"Ca": 1.4, "Cu": -1.17, "Ga": -0.12, "Al": 1.07}, "charges_of_unlike_sites_e": {"Cu1": -1.38, "Cu2": -0.96}, "mean_basin_volumes_Å3": {"Ca": 13.9, "Cu": 21.5, "Ga": 18.7, "Al": 12.7}}, "ground_state": {"method": "r²SCAN", "program": "our DFT code", "energy_above_hull_meV_per_atom": 97, "magnetic_order": "none"}, "run_times": {"this_property": ["Our DFT code, r²SCAN single point with Bader charges (10 atoms, 486 k-points): 61 s on 4 vCPUs (Intel Xeon)."]}}